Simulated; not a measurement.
{"formula": "PbCrSbO6", "space_group": "P-31c", "property": "effective masses", "method": {"name": "r²SCAN+U without spin–orbit coupling or phonons, as the bare bands' conductivity masses, averaged over each edge's carriers at 300 K", "program": "The DFT code and BoltzTraP2 26.3.1"}, "notes": ["A carrier's mass is the harmonic mean over directions.", "The distance to the next band is the least at one k-point, among the states within 0.1 eV of the edge.", "The masses are averaged over magnetic domains.", "Spin–orbit coupling on its heavy atoms can change the masses markedly.", "The moments are held in their order, which a real crystal may have lost at 300 K. Another order, even of nearly the same energy, can halve or double a heavy mass.", "These masses can depend strongly on the U, and with the same U two codes differed by a quarter in one of our tests. Real carriers in such a crystal may hop as small polarons, which are left out.", "The remaining notes are on the crystal's structure and ground state.", "In our tests on oxides, the gap in r²SCAN with a U missed measured ones by 0.5 eV on average, and was about as often too wide as too narrow.", "r²SCAN+U can choose the wrong magnetic order, or give one to a crystal that really has none."], "caution": "Some of these results are doubtful; see the notes after them.", "values": {"electron_mass_mₑ": 0.26, "electron_masses_by_direction_mₑ": {"in the ab plane": 0.27, "along c": 0.24}, "electron_density_of_states_mass_mₑ": 0.25, "effective_density_of_conduction_states_at_300_K_per_cm3": 3.1e+18, "distance_to_the_next_conduction_band_of_its_spin_eV": 1.23, "hole_mass_mₑ": 5.5, "hole_masses_by_direction_mₑ": {"in the ab plane": 4.8, "along c": 7.6}, "hole_density_of_states_mass_mₑ": 5.8, "effective_density_of_valence_states_at_300_K_per_cm3": 3.5e+20, "distance_to_the_next_valence_band_of_its_spin_eV": 0.0}, "structure": {"cell": {"a": 5.164, "c": 9.184}, "sites": [["Pb", "2b", 0, 0, 0], ["Cr", "2c", "1/3", "2/3", 0.25], ["Sb", "2d", "2/3", "1/3", 0.25], ["O", "12i", 0.0011, 0.3558, 0.1339]], "relaxed_in": "r²SCAN+U (U = 1 eV on Cr)", "starting_structure": "a calculated one from the Alexandria database"}, "ground_state": {"method": "r²SCAN+U", "program": "dft", "energy_above_hull_meV_per_atom": 79, "magnetic_order": "antiferromagnetic"}, "notes_on_the_results": {"notes": ["The gap of these bands, 0.16 eV, is well under HSE06's, 1.22, but HSE06 can overstate the gaps of such compounds, so either may be the nearer.", "The real crystal may be a metal, without these band edges.", "The magnetic cell is twice as large as the crystal's primitive cell. That folds the bands, so the next band can be the same one, brought from another wavevector.", "The remaining notes are on the crystal's structure and ground state.", "The ground state's band edges weren't searched for again with spin–orbit coupling, so its gap with that may be too wide."], "on_the_method": {"known_error": "We have no test on magnets or on bands as narrow as its holes', whose masses depend strongly on the functional and the U, and whose real carriers often hop as small polarons."}}, "run_times": {"this_property": ["r²SCAN+U single point with band energies, 6 runs (36 atoms, 300 k-points, spin-polarised): from 61 s (bands at 119 k-points) to 4.2 min (bands at 320 k-points) on 16 vCPUs, summing to 16 min.", "BoltzTraP2, band interpolation and Boltzmann transport (36 atoms, 14 bands, 466 irreducible k-points): 21 s on 4 vCPUs (Intel Xeon).", "Together these used 4.4 vCPU-hours."]}}